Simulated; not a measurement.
{"formula": "TiCr2", "space_group": "P6_3/mmc", "property": "relaxed structure and ground state", "method": {"name": "PBEsol", "program": "dft", "in_general": "The crystal is relaxed with density functional theory in a plane-wave PAW code, using PBEsol, a GGA functional, with spin. DFT starts from a learned potential's guess (PET-MAD or PET-OMat) where that lies near the starting structure, and from the starting structure too where the guess goes far. A few collinear magnetic orders are tried wherever a moment survives, and the relaxation keeps the starting symmetry unless such an order lowers it. All this is at 0 K, for perfectly ordered crystals, without zero-point energy, spin–orbit coupling, a Hubbard U or long-range dispersion forces."}, "values": {"volume_Å3_per_atom": 12.99, "density_g_per_cm3": 6.47, "formation_energy_eV_per_atom": -0.093, "band_gap_eV": 0.0, "magnetic_order": "none"}, "structure": {"cell": {"a": 4.826, "c": 7.729}, "sites": [["Ti", "4f", "1/3", "2/3", 0.0605], ["Cr", "2a", 0, 0, 0], ["Cr", "6h", 0.8301, 0.6602, 0.25]], "relaxed_in": "PBEsol", "starting_structure": "a measured one from the Crystallography Open Database", "before_relaxation": {"space_group": "P6_3/mmc", "cell": {"a": 4.932, "c": 8.005}, "sites": [["Ti", "4f", "1/3", "2/3", 0.0625], ["Cr", "2a", 0, 0, 0], ["Cr", "6h", 0.833, 0.666, 0.25]]}}, "measured": ["Measured at an unlisted temperature: a = 4.932 Å and c = 8.005 Å (Dopovidi Akademii Nauk Ukrains'koi RSR, Seriya A: Fiziko-Tekhnichni ta Matematichni Nauki, page 837, 1970; COD 1525361). The relaxed volume is 7.5% smaller. In the measured cell, the relaxed fractional coordinates put every atom within 0.03 Å of its measured place."], "notes_on_the_results": {"notes": ["Relaxed TiCr₂: space group P6_3/mmc, 12 atoms in the primitive cell, 12.99 Å³ per atom, 6.47 g/cm³", "Neighbours: Ti has 12 Cr (3 at 2.76, 6 at 2.82 and 3 at 2.83 Å) and 4 Ti (1 at 2.93 and 3 at 2.94 Å). Cr1 has 6 Cr at 2.40 Å and 6 Ti at 2.83 Å [icosahedron]. Cr2 has 6 Cr (2 at 2.37, 2 at 2.40 and 2 at 2.46 Å) and 6 Ti (2 at 2.76 and 4 at 2.82 Å) [icosahedron].", "Formation energy: −0.093 eV per atom, from ω-Ti (space group P6/mmm; PBEsol puts this form 14 meV per atom lower than hcp Ti) and bcc Cr (space group Im-3m).", "Magnetism: no moments. No lower state came from starting with parallel or opposed spins.", "Band gap (PBEsol): none, so it is a metal. The density of states at the Fermi level, averaged over about 0.1 eV, is 0.57 per eV per atom."]}, "run_times": {"this_calculation": ["PBEsol single point, 12 runs (12 atoms): from 6 s (320 k-points, light settings) to 23 s (245 k-points, spin-polarised, light settings) on 4 vCPUs (AMD EPYC), summing to 2.5 min.", "PBEsol single point, 7 runs (spin-polarised, light settings): from 10 s (12 atoms, 320 k-points) to 37 s (24 atoms, 160 k-points) on 16 vCPUs, summing to 2.5 min.", "PBEsol relaxation (12 atoms, 320 k-points, 6 steps): 11 s on 4 vCPUs (AMD EPYC).", "PBEsol relaxation (12 atoms, 700 k-points, 5 steps): 10 s on 16 vCPUs (Intel Xeon).", "PBEsol single point with band energies (12 atoms, 320 k-points, bands at 138 k-points): 14 s on 4 vCPUs (AMD EPYC).", "Together these used 54 vCPU-minutes."]}}